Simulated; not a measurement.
{"formula": "SrCaGe", "space_group": "Pnma", "property": "relaxed structure and formation energy", "method": {"name": "r²SCAN", "program": "dft", "known_error": "On alloys and other crystals with few anions or none in our tests, it missed measured formation enthalpies by 0.05 eV per atom and volumes by 1.5% on average."}, "notes": ["A learned potential took the relaxation's first steps, and DFT finished it. No distortion of lower symmetry was looked for, except any that an order of spins or orbitals brings, so the crystal may be unstable against one.", "The hull is built from a list of measured and predicted phases of these elements, in the same method. Most of those were relaxed by a learned potential and then loosely by DFT, which in a few left the potential's cell as it was.", "The formation energy is relative to fcc Sr (ferromagnetic in r²SCAN, unlike the real metal; the moments lower it by about 8 meV per atom), fcc Ca and diamond Ge.", "Our list of phases has no other structure of this formula, so none was compared."], "values": {"formation_energy_eV_per_atom": -0.728, "energy_above_hull_meV_per_atom": 0, "cohesive_energy_eV_per_atom": 3.31, "band_gap_eV": 0.74, "gap_is_direct": false, "least_direct_gap_eV": 0.76, "density_g_per_cm3": 3.63, "volume_Å3_per_atom": 30.52, "magnetic_order": "none", "dimensions_of_bonding": 3, "is_polar": false, "nearest_neighbours_Å": {"Ca–Ge": 3.04, "Sr–Ge": 3.27}, "neighbours": {"Sr": "5 Ge (1 at 3.27, 2 at 3.48 and 2 at 3.60 Å), 6 Ca at 3.61 to 3.82 Å and 2 Sr at 4.11 Å", "Ca": "4 Ge (2 at 3.04, 1 at 3.08 and 1 at 3.09 Å), 6 Sr at 3.61 to 3.82 Å and 2 Ca at 3.70 Å", "Ge": "4 Ca (2 at 3.04, 1 at 3.08 and 1 at 3.09 Å) and 5 Sr (1 at 3.27, 2 at 3.48 and 2 at 3.60 Å)"}, "lowest_mixture_of_other_formulas": [{"formula": "SrCa3Ge2", "space_group": "Pmc2_1", "share_of_atoms": 0.667, "formation_energy_eV_per_atom": -0.72, "structure_is_from": "Alexandria"}, {"formula": "Sr2Ge", "space_group": "Pnma", "share_of_atoms": 0.333, "formation_energy_eV_per_atom": -0.649, "structure_is_from": "the Materials Project"}], "energy_above_that_mixture_meV_per_atom": -32}, "measured": ["Measured at an unlisted temperature: a = 8.124 Å, b = 4.949 Å and c = 9.184 Å (Liu and Corbett, Journal of Solid State Chemistry 179, 830, 2006; COD 1528698). The relaxed volume is 0.8% smaller. In the measured cell, the relaxed fractional coordinates put every atom within 0.03 Å of its measured place.", "Measured: volume 30.77 Å³/atom (diffraction)."], "structure": {"cell": {"a": 8.122, "b": 4.95, "c": 9.112}, "sites": [["Sr", "4c", 0.0217, 0.25, 0.1788], ["Ca", "4c", 0.1474, 0.25, 0.5747], ["Ge", "4c", 0.268, 0.25, 0.8953]], "relaxed_in": "r²SCAN", "before_relaxation": {"source": "a measured one from the Crystallography Open Database", "space_group": "Pnma", "cell": {"a": 8.124, "b": 4.949, "c": 9.184}, "sites": [["Sr", "4c", 0.0214, 0.25, 0.1785], ["Ca", "4c", 0.1484, 0.25, 0.5731], ["Ge", "4c", 0.2655, 0.25, 0.8933]]}}, "notes_on_the_results": {"notes": ["The relaxed crystal is itself among the listed phases, one from the Materials Project, and the Materials Project or the COD lists a sample in its space group.", "No moments survive from a start with parallel spins.", "The band gap is indirect, from a point near k = (0, 0.04, 0) to Γ. At their nearest, the two edges' k-points lie 0.05 Å⁻¹ apart. The least direct gap lies at Γ. Here k is in the reciprocal axes of the conventional cell.", "At its size, the gap in r²SCAN is typically 20 to 40% too narrow, by our tests, and can be under half the real one."]}, "run_times": {"relaxation_and_ground_state": ["r²SCAN single point, 2 runs (12 atoms): 15 s (108 k-points) and 36 s (45 k-points, spin-polarised) on 4 vCPUs (AMD EPYC).", "r²SCAN relaxation (12 atoms, 54 k-points, 6 steps): 26 s on 16 vCPUs (Intel Xeon).", "r²SCAN single point with band energies (12 atoms, 60 k-points, bands at 87 k-points): 18 s on 16 vCPUs (AMD EPYC).", "r²SCAN single point with band energies, 2 runs (12 atoms, 60 k-points): 11 s (bands at 4 k-points) and 11 s (bands at 7 k-points) on 4 vCPUs.", "Together these used 17 vCPU-minutes."]}}